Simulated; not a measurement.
{"formula": "BaCu2CoSe4", "space_group": "Ama2", "property": "plasma frequency and Fermi velocity", "method": {"name": "r²SCAN", "program": "The DFT code and BoltzTraP2 26.3.1", "known_error": "In our tests on 28 metals, its plasma frequencies missed the measured ones by 13% in the median and were mostly too high, most of all in the magnets Fe and FeSn, at 1.7 and 2.6 times the measured."}, "notes": ["BoltzTraP2 interpolated the bands from 248 irreducible k-points. The sums over the Fermi surface are at 300 K, without spin–orbit coupling. The plasma frequency is Drude's, unscreened. All electrons are taken to have one mean free path λ, which isn't calculated. Correlations that make electrons heavier are left out.", "These are the figures of the magnetic order that is given, and can change much with that order.", "The remaining notes are on the crystal's structure and ground state.", "Without a U, r²SCAN can turn an insulating sulfide or selenide with moments into a metal, as r²SCAN did GaV₄S₈ in our tests, though most such metals had no gap in HSE06 either.", "r²SCAN can give a metal moments that are too large, or that the real one lacks, and can choose the wrong order."], "values": {"plasma_frequency_eV": 1.67, "rms_fermi_velocity_1e5_m_per_s": 2.12, "resistivity_times_mean_free_path_1e-16_ohm_m2": 40.4, "lowest_plasma_frequency_eV": 1.6, "highest_plasma_frequency_eV": 1.78, "resistivity_times_mean_free_path_along_best_axis_1e-16_ohm_m2": 38.1, "resistivity_times_mean_free_path_along_worst_axis_1e-16_ohm_m2": 44.6, "spin_polarisation_of_current_percent": 55}, "structure": {"cell": {"a": 10.532, "b": 11.459, "c": 6.505}, "sites": [["Ba", "4a", 0, 0, 0], ["Cu", "8c", 0.125, 0.2178, 0.4084], ["Co", "4b", 0.25, 0.3627, 0.9083], ["Se", "4b", 0.25, 0.0558, 0.294], ["Se", "4b", 0.25, 0.3773, 0.2643], ["Se", "8c", 0.0818, 0.2563, 0.7667]], "relaxed_in": "r²SCAN", "starting_structure": "a calculated one from the Open Quantum Materials Database"}, "ground_state": {"method": "r²SCAN", "program": "dft", "energy_above_hull_meV_per_atom": 69, "magnetic_order": "ferromagnetic"}, "notes_on_the_results": {"notes": ["The plasma frequency is 1.78 eV along c, 1.64 along b and 1.60 along a, with a root mean square of 1.67.", "The resistivity times λ is 38.1 × 10⁻¹⁶ Ω m² along b, 39.1 along c and 44.6 along a, with a harmonic mean of 40.4.", "The mean plasma frequency is 1.47 eV for the majority spin and 0.79 eV for the minority spin, which add in squares. In these sums the two spins have 0.32 and 0.26 states per eV and atom, with root-mean-square velocities of 2.52 and 1.50 × 10⁵ m/s. With one relaxation time, the current's spin polarisation is 55%, in favour of the majority spin."]}, "run_times": {"this_property": ["r²SCAN single point with band energies, 5 runs (16 atoms, 256 k-points, spin-polarised): from 1.7 min (bands at 40 k-points) to 6.3 min (bands at 320 k-points) on 16 vCPUs, summing to 19 min.", "BoltzTraP2, band interpolation and Boltzmann transport, 3 runs (16 atoms): from 3 s (12 bands, 40 irreducible k-points) to 5 s (14 bands, 248 irreducible k-points) on 4 vCPUs (AMD EPYC), summing to 11 s.", "Together these used 5.1 vCPU-hours."]}}